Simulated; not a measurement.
{"formula": "Sr2PtGe2", "space_group": "C2/m", "property": "relaxed structure and formation energy", "method": {"name": "r²SCAN", "program": "dft", "known_error": "On alloys and other crystals with few anions or none in our tests, it missed measured formation enthalpies by 0.05 eV per atom and volumes by 1.5% on average. Its competing phases and elements may have used any of our builds. Put on one zero, their energies agreed within 0.13 meV per atom in nine of ten, but about one magnetic run in fifty ended in another state."}, "notes": ["The values with spin–orbit coupling rest on a further run, with no atom moved. All the others leave it out.", "The hull is built from a list of measured and predicted phases of these elements, in the same method. Most of those were relaxed by a learned potential and then loosely by DFT, which in a few left the potential's cell as it was.", "In our tests the cohesive energies of 22 transition metals missed by 0.4 eV per atom on average, and a compound carries its elements' errors in proportion.", "The states at the Fermi level are averaged over about 0.1 eV.", "A label such as Sr1 counts that element's sites, in the structure's order.", "The formation energy is relative to fcc Sr (ferromagnetic in r²SCAN, unlike the real metal; the moments lower that metal by about 8 meV per Sr atom), fcc Pt and diamond Ge."], "structure": {"cell": {"a": 11.574, "b": 4.475, "c": 10.966, "beta": 117.9}, "sites": [["Sr", "4i", 0.0014, 0, 0.3332], ["Sr", "4i", 0.1875, 0, 0.1084], ["Pt", "4i", 0.2819, 0, 0.6582], ["Ge", "4i", 0.3209, 0, 0.4393], ["Ge", "4i", 0.492, 0, 0.116]], "relaxed_in": "r²SCAN", "before_relaxation": {"source": "a calculated one from the Open Quantum Materials Database", "space_group": "C2/m", "cell": {"a": 11.351, "b": 4.538, "c": 11.045, "beta": 118.53}, "sites": [["Sr", "4i", 0.0055, 0, 0.3287], ["Sr", "4i", 0.1915, 0, 0.1117], ["Pt", "4i", 0.2736, 0, 0.6532], ["Ge", "4i", 0.3396, 0, 0.4446], ["Ge", "4i", 0.4914, 0, 0.115]]}}, "values": {"formation_energy_eV_per_atom": -0.807, "energy_above_hull_meV_per_atom": 80, "cohesive_energy_eV_per_atom": 4.21, "band_gap_eV": 0.0, "states_at_fermi_level_per_eV_per_atom": 0.45, "unenhanced_sommerfeld_coefficient_mJ_per_K2_per_mol_of_atoms": 1.06, "density_g_per_cm3": 6.82, "volume_Å3_per_atom": 25.09, "magnetic_order": "none", "formation_energy_with_spin_orbit_eV_per_atom": -0.799, "band_gap_with_spin_orbit_eV": 0.0, "states_at_fermi_level_with_spin_orbit_per_eV_per_atom": 0.44, "dimensions_of_bonding": 3, "is_polar": false, "nearest_neighbours_Å": {"Pt–Ge": 2.52, "Sr–Ge": 3.21}, "neighbours": {"Sr1": "7 Ge at 3.23 to 3.61 Å, 4 Pt (3 at 3.33 and 1 at 3.52 Å) and 4 Sr (1 at 3.67, 1 at 3.96 and 2 at 3.99 Å)", "Sr2": "6 Ge (3 at 3.21, 2 at 3.25 and 1 at 3.49 Å), 2 Pt at 3.29 Å and 6 Sr at 3.85 to 4.00 Å", "Pt": "4 Ge (2 at 2.52, 1 at 2.63 and 1 at 2.64 Å) and 6 Sr (2 at 3.29, 3 at 3.33 and 1 at 3.52 Å)", "Ge1": "3 Pt (2 at 2.52 and 1 at 2.64 Å), 6 Sr at 3.21 to 3.61 Å and 2 Ge at 3.39 Å", "Ge2": "1 Pt at 2.63 Å, 1 Ge at 2.63 Å (Pt–Ge–Ge 115°) and 7 Sr at 3.21 to 3.49 Å"}, "shortest_distances_of_other_pairs_Å": {"Pt–Pt": 3.9}, "lowest_mixture_of_other_formulas": [{"formula": "SrPtGe", "space_group": "P2_13", "share_of_atoms": 0.6, "formation_energy_eV_per_atom": -0.996, "structure_is_from": "the Materials Project"}, {"formula": "SrGe", "space_group": "Cmcm", "share_of_atoms": 0.4, "formation_energy_eV_per_atom": -0.721, "structure_is_from": "the Materials Project"}], "energy_above_that_mixture_meV_per_atom": 80}, "notes_on_the_results": {"notes": ["DFT reaches this structure both by itself and after a learned potential has taken the relaxation's first steps. No distortion of lower symmetry was looked for, except any that an order of spins or orbitals brings, so the crystal may be unstable against one.", "Another structure of this formula, one from Alexandria in space group C2/m too but with its atoms arranged differently, lies 28 meV per atom below the crystal. That structure has a formation energy of −0.835 eV per atom and 25.9 Å³ per atom, and is listed with 10 atoms in its primitive cell. On its own mesh of k-points, that structure's gap is zero in r²SCAN.", "No moments survive from a start with parallel spins."]}, "run_times": {"relaxation_and_ground_state": ["The learned potential PET-MAD, first guess at the structure, which DFT may not use (10 atoms): 14 s on 4 vCPUs (Intel Xeon).", "r²SCAN single point, 3 runs (10 atoms): from 8 s (128 k-points, light settings) to 17 s (40 k-points, spin-polarised) on 4 vCPUs (AMD EPYC), summing to 41 s.", "r²SCAN single point, 2 runs (10 atoms): 8 s (128 k-points, spin-polarised, light settings) and 13 s (450 k-points) on 16 vCPUs (AMD EPYC).", "r²SCAN relaxation, 2 runs (10 atoms): 9 s (64 k-points, 7 steps) and 17 s (196 k-points, 6 steps) on 16 vCPUs (AMD EPYC).", "r²SCAN single point with band energies (10 atoms, 200 k-points, bands at 278 k-points): 12 s on 16 vCPUs (AMD EPYC).", "r²SCAN single point with density of states (10 atoms, 100 k-points, 800-point k-mesh for the density of states): 16 s on 16 vCPUs (AMD EPYC).", "r²SCAN+SOC single point with density of states (10 atoms, 100 k-points, 800-point k-mesh for the density of states): 47 s on 16 vCPUs (AMD EPYC).", "Together these used 36 vCPU-minutes."]}}